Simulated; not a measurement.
{"formula": "PbSe2", "space_group": "Pa-3", "property": "point defect", "of": {"defect": "Se vacancy"}, "method": {"name": "HSE06 supercell at one k-point, with the atoms held where r²SCAN+rVV10 left them after a search in PBEsol, and corrected for its size", "program": "VASP 6.6.1, with our DFT code for the band gap and the permittivities, and pydefect 0.10.1 for the correction", "known_error": "Seven anion vacancies' levels were 0.5 eV from measured ones on average."}, "notes": ["Charges from +4 to 0 were calculated, in a supercell of 48 atoms whose images lie 12.4 Å apart. There, at one mean-value k-point, away from Γ, VASP relaxed five defect structures with PBEsol, and then, with r²SCAN+rVV10, the best at each charge that the defect held. A relaxation stops, often at its first step in the second functional, once it is predicted to gain under 4 meV more in the first or 8 meV in the second, and that gain is counted. One that runs out of steps may have up to 50 meV left. The size correction (after Kumagai and Oba) uses a static permittivity of 24.", "The remaining notes are on the crystal's structure and ground state.", "The ground state's two gaps alone don't show whether spin–orbit coupling has inverted the bands.", "Without spin–orbit coupling, the gap in r²SCAN+rVV10 of a compound of Pb, Bi or Po can be far wider than the real one, as it is in PbTe and Bi₂Te₃.", "With spin–orbit coupling a gap in r²SCAN+rVV10 is usually too narrow, unless the bands are inverted, so it needn't be nearer the real one than the gap without."], "caution": "Some of these results are doubtful; see the notes after them.", "values": {"host_band_gap_eV": 0.92, "stable_charges": [0], "further_charges_may_be_stable": true, "transition_levels": []}, "structure": {"cell": {"a": 7.179}, "sites": [["Pb", "4a", 0, 0, 0], ["Se", "8c", 0.4048, 0.4048, 0.4048]], "relaxed_in": "r²SCAN+rVV10", "starting_structure": "a calculated one from the Open Quantum Materials Database"}, "ground_state": {"method": "r²SCAN+rVV10", "program": "our DFT code", "energy_above_hull_meV_per_atom": 67, "magnetic_order": "none"}, "repeats": [{"of": "the study of a defect in HSE06", "report": ["Our DFT code repeated one HSE06 run for each charge that counts, on the structure that was picked from VASP's runs, with its own PAW files. Counting from the valence-band top, it has no level in the gap. VASP's values are in brackets. The gap, the step from the supercell's k-point to the true valence-band top and the permittivity weren't repeated. Our DFT code's orbitals weren't examined, so VASP's runs decide which states count.", "VASP finds no donor level, and the states that our DFT code repeated give none. VASP finds no acceptor level, and the states that our DFT code repeated give none."], "run_times": {"this_calculation": ["Our DFT code, HSE06 single point, 2 runs (1 k-point): 57 s (48 atoms) and 80 s (47 atoms) on 16 vCPUs (AMD EPYC).", "Our DFT code, r²SCAN+rVV10 single point with band energies (12 atoms, 54 k-points, bands at 26 k-points): 20 s on 4 vCPUs (AMD EPYC).", "Together these used 38 vCPU-minutes."]}}], "notes_on_the_results": {"notes": ["From another starting structure this defect rearranged the whole cell, so a lower form exists, its energies are upper limits, and its levels may be wrong.", "VASP then ran HSE06 on one of the defect's structures and on the perfect cell, with the atoms held. Those are the states that were stable in r²SCAN or might become so, and the hybrid hasn't tested any other charge. The valence-band top is the perfect cell's highest level, moved by r²SCAN's step from its k-point to the true top, and the gap of 0.9 eV is HSE06's by our DFT code. These values leave out spin–orbit coupling, which narrows the ground state's gap by 0.44 eV.", "The defect is neutral at every Fermi level, with no level found in the gap. No positive state was found to be stable in the gap. No negative state was found to be stable in the gap.", "Counting from the valence-band top, the study from r²SCAN+rVV10's energies, in the same gap, has no level in the gap.", "At a charge of 0, its nearest Se (at first 2.37 Å away) moves about 0.35 Å inwards.", "No run was made at a negative charge, since the search stops where PBEsol shows no level of the defect's own for more electrons, so such a state isn't ruled out.", "The remark that a lower form exists rests on runs at a charge of −2 and −4, beyond the charges that were calculated here. So a further charge may be stable, but that doesn't show a lower form at any of these.", "The remaining notes are on the crystal's structure and ground state.", "Another structure of this formula, one from the Materials Project in space group I4/mcm, lies 37 meV per atom below the crystal."]}, "run_times": {"this_property": ["Our DFT code, r²SCAN single point, 2 runs (12 atoms): 8 s (32 k-points) and 10 s (108 k-points) on 4 vCPUs (AMD EPYC).", "Our DFT code, r²SCAN single point with band energies, 3 runs (12 atoms, 54 k-points): from 10 s (bands at 7 k-points) to 17 s (bands at 36 k-points) on 4 vCPUs (AMD EPYC), summing to 40 s.", "Our DFT code, HSE06 single point with band energies (12 atoms, 54 k-points, bands at 2 k-points): 82 s on 16 vCPUs (AMD EPYC).", "Our DFT code, r²SCAN single point with band energies (12 atoms, 54 k-points, bands at 4 k-points): 8 s on 4 vCPUs (AMD EPYC).", "Our DFT code, r²SCAN DFPT Γ-point phonons, permittivity and Born charges with their ground state (12 atoms, 54 k-points, 6×6×6 k-mesh for the density and further k-points of its own for the field's response): 64 s on 16 vCPUs (AMD EPYC).", "pydefect, finite-size charge corrections, 4 runs: 2 s each on 4 vCPUs (AMD EPYC), summing to 8 s.", "Its runs, timed or not, include those on the perfect crystal, and the semilocal search for the defect's structures."]}}